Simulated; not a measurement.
{"formula": "Zn3Sb2", "space_group": "C2/m", "property": "Seebeck coefficient against doping and temperature", "of": {"carriers": "holes"}, "method": {"name": "Boltzmann equation at a constant relaxation time, on r²SCAN's bands with spin–orbit coupling and without rVV10", "program": "Our DFT code and BoltzTraP2 26.3.1", "known_error": "In our tests on six undoped semimetals at 300 K, it had the wrong sign in four, and missed the measured coefficients by 9 to 177 μV/K. In later tests with our DFT code on ScAs and WSi₂, whose bands overlap by over 1 eV, it had the right signs, and missed their small coefficients by up to 7 μV/K. Our only test on a doped crystal whose bands overlap by over 0.1 eV in r²SCAN was Cu₃SbSe₄, which is really a semiconductor, and there it missed measured coefficients by up to 340 μV/K."}, "notes": ["BoltzTraP2 interpolated the bands from 640 k-points that symmetry leaves distinct, and misses further points near the edges by about 4 meV.", "Each mass is that of one parabolic band with as many holes and the same conductivity or Seebeck coefficient. Those are of the holes alone, and count the undoped crystal's own among them.", "The values without an axis are for grains of all orientations side by side. In so low a symmetry the axes are the conductivity's principal ones, which are found anew at each doping and temperature.", "While one sign of carrier conducts, the coefficient depends on how the relaxation time changes with energy, and not on its length. The second set of values has scattering in proportion to the density of states, which in doped crystals missed measurements by more, nearly always falling short, and sometimes had the wrong sign. Among undoped semimetals it had the measured sign in CoSi, NbP, NbAs, TaAs and ScAs, but on r²SCAN's bands not in Fe₂VAl.", "Doping only moves the Fermi level in the static crystal's bands, which is crude at 10²¹ per cm³. Phonon drag and polarons are left out, and whether the crystal can be so doped or so heated isn't calculated."], "caution": "Some of these results are doubtful; see the notes after them.", "structure": {"cell": {"a": 16.453, "b": 4.404, "c": 7.574, "beta": 115.76}, "sites": [["Zn", "4i", 0.0398, 0, 0.3827], ["Zn", "4i", 0.2109, 0, 0.547], ["Zn", "4i", 0.3622, 0, 0.0239], ["Sb", "4i", 0.1382, 0, 0.8018], ["Sb", "4i", 0.3894, 0, 0.7106]], "relaxed_in": "r²SCAN+rVV10", "starting_structure": "a calculated one from the Open Quantum Materials Database"}, "values": {"net_doping_per_cm3": [1e+18, 1e+19, 1e+20, 1e+21], "seebeck_coefficient_microvolt_per_K": {"300 K": [-27, -16, 29, 25], "600 K": [-34, -28, 29, 49], "900 K": [-41, -36, 17, 71]}, "seebeck_coefficient_with_scattering_by_density_of_states_microvolt_per_K": {"300 K": [-64, -56, -3, 9], "600 K": [-83, -82, -50, 17], "900 K": [-77, -79, -77, 19]}, "seebeck_coefficient_by_axis_microvolt_per_K": {"best conducting": {"300 K": [-40, -27, 32, 23], "600 K": [-42, -36, 19, 45], "900 K": [-49, -46, -2, 65]}, "second": {"300 K": [-21, -13, 7, 25], "600 K": [-45, -40, 9, 48], "900 K": [-52, -48, 0, 69]}, "third": {"300 K": [39, 47, 65, 28], "600 K": [80, 88, 111, 55], "900 K": [61, 73, 130, 80]}}, "conductivity_over_relaxation_time_1e18_per_ohm_m_s": {"300 K": [8.7, 8.4, 11, 44], "600 K": [12, 11, 12, 44], "900 K": [14, 14, 13, 43]}, "conductivity_over_relaxation_time_by_axis_1e18_per_ohm_m_s": {"best conducting": {"300 K": [14, 14, 19, 51], "600 K": [20, 19, 19, 51], "900 K": [24, 23, 21, 51]}, "second": {"300 K": [9.7, 9.5, 10, 45], "600 K": [12, 12, 11, 44], "900 K": [15, 15, 13, 43]}, "third": {"300 K": [2.0, 2.1, 4.6, 36], "600 K": [2.6, 2.7, 5.0, 36], "900 K": [3.6, 3.7, 5.7, 36]}}, "undoped_seebeck_coefficient_microvolt_per_K": {"300 K": -28, "600 K": -35, "900 K": -42}, "undoped_seebeck_coefficient_with_scattering_by_density_of_states_microvolt_per_K": {"300 K": -64, "600 K": -82, "900 K": -76}, "undoped_seebeck_coefficient_by_axis_microvolt_per_K": {"best conducting": {"300 K": -41, "600 K": -43, "900 K": -50}, "second": {"300 K": -22, "600 K": -46, "900 K": -52}, "third": {"300 K": 38, "600 K": 79, "900 K": 59}}, "undoped_conductivity_over_relaxation_time_1e18_per_ohm_m_s": {"300 K": 8.8, "600 K": 12, "900 K": 14}, "undoped_conductivity_over_relaxation_time_by_axis_1e18_per_ohm_m_s": {"best conducting": {"300 K": 15, "600 K": 20, "900 K": 24}, "second": {"300 K": 9.7, "600 K": 12, "900 K": 15}, "third": {"300 K": 2.0, "600 K": 2.5, "900 K": 3.6}}, "undoped_carriers_of_each_sign_per_cm3": {"300 K": 1.9e+19, "600 K": 3.1e+19, "900 K": 4.9e+19}, "fermi_level_below_the_valence_band_top_eV": {"300 K": [0.07, 0.08, 0.17, 0.53], "600 K": [0.05, 0.06, 0.15, 0.52], "900 K": [0.04, 0.05, 0.13, 0.51]}, "conductivity_mass_in_electron_masses": {"300 K": [0.17, 0.18, 0.26, 0.64], "600 K": [0.24, 0.25, 0.32, 0.65], "900 K": [0.32, 0.33, 0.38, 0.65]}, "seebeck_mass_in_electron_masses": {"300 K": [0.39, 0.4, 0.3, 0.82], "600 K": [0.38, 0.38, 0.36, 0.82], "900 K": [0.41, 0.41, 0.43, 0.82]}, "highest_power_factor_over_relaxation_time_1e10_W_per_m_K2_s": {"300 K": 2.7, "600 K": 10, "900 K": 22}, "doping_at_that_power_factor_per_cm3": {"300 K": 9e+20, "600 K": 1e+21, "900 K": 1e+21}, "seebeck_coefficient_at_that_power_factor_microvolt_per_K": {"300 K": 26, "600 K": 49, "900 K": 71}, "overlap_of_these_bands_eV": 0.14}, "ground_state": {"method": "r²SCAN+rVV10", "program": "our DFT code", "energy_above_hull_meV_per_atom": 23, "magnetic_order": "none"}, "notes_on_the_results": {"notes": ["The undoped crystal's own electrons and holes change the coefficient by 10 μV/K or more up to 10²⁰ per cm³ at 300 K, up to 10²⁰ at 600 K and up to 10²⁰ at 900 K, and the second set's often at heavier doping and lower temperature too. Those values, of which some even have their sign reversed, hang on the overlap, and on giving electrons and holes the same relaxation time. r²SCAN can close a real gap. HSE06 gives these bands no gap.", "The bands have an overlap of 0.14 eV, against an overlap of 0.13 eV without spin–orbit coupling. A narrow gap or an overlap can change much with the method, and these results with it.", "Within 0.3 eV of their top, the valence bands have maxima at a point near k = (0.14, 0, −0.12) (2 valleys) and at a point near k = (0.01, 0.04, 0) (2 valleys, 0.26 eV lower). Here k is in the reciprocal axes of the conventional cell. Valleys with a barrier of under 15 meV between them count as one.", "If the real crystal has a gap, even HSE06 may leave it too narrow or closed, since the structure was relaxed without one, which can move the bonds that set it.", "The undoped values hang on the overlap, and the coefficient above all on the assumption that electrons and holes have the same relaxation time.", "The highest power factor is sought among the dopings of 10¹⁷ to 10²¹ per cm³ that give the coefficient the carriers' own sign, and leave the Fermi level within 0.5 eV of the overlap. At 600 and 900 K it is still rising at one of those limits. At 300, 600 and 900 K its coefficient is under 100 μV/K in size, so the carriers' own conduction of heat would leave a poor thermoelectric.", "The remaining notes are on the crystal's structure and ground state.", "Only estimates put some other structures of this formula higher, so one may still be lower. They rest partly on stored DFT results in ABINIT's r²SCAN and our DFT code's r²SCAN, shifted by a fit to the scale of our DFT code's r²SCAN+rVV10, and partly on a structure that a learned potential relaxed, and DFT didn't.", "The ground state's bands, in r²SCAN+rVV10, touch or overlap only slightly, and that functional can close a real gap."]}, "run_times": {"this_property": ["Our DFT code, r²SCAN single point, 2 runs (10 atoms): 9 s (45 k-points) and 18 s (160 k-points) on 4 vCPUs (AMD EPYC).", "Our DFT code, r²SCAN single point (10 atoms, 384 k-points): 12 s on 16 vCPUs (AMD EPYC).", "Our DFT code, r²SCAN single point with band energies, 3 runs (10 atoms, 192 k-points): from 6 s (bands at 22 k-points) to 18 s (bands at 282 k-points) on 16 vCPUs (AMD EPYC), summing to 33 s.", "Our DFT code, r²SCAN+SOC single point with band energies, 4 runs (10 atoms, 240 k-points): from 36 s (bands at 50 k-points) to 74 s (bands at 258 k-points) on 16 vCPUs (AMD EPYC), summing to 3.9 min.", "BoltzTraP2, band interpolation and Boltzmann transport (10 atoms, 9 bands, 640 irreducible k-points): 17 s on 4 vCPUs (Intel Xeon).", "BoltzTraP2, band interpolation and search for valleys (10 atoms, 9 bands, 640 irreducible k-points): 14 s on 4 vCPUs (Intel Xeon).", "Together these used 77 vCPU-minutes."]}}